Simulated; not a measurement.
{"formula": "C11H8Cl3HgN3O", "space_group": "P-1", "property": "relaxed structure and formation energy", "method": {"name": "r²SCAN+rVV10", "program": "dft", "known_error": "On molecular and organic crystals with hydrogen in our tests, none with a Hubbard U, it put 14 formation energies 0.1 eV per atom below their measured enthalpies, and made volumes 5% too small, on average. Its competing phases and elements may have used any of our builds. Put on one zero, their energies agreed within 0.13 meV per atom in nine of ten, but about one magnetic run in fifty ended in another state."}, "notes": ["The values with spin–orbit coupling rest on a further run, with no atom moved. All the others leave it out.", "The hull is built from a list of measured and predicted phases of these elements, in the same method. Most of those were relaxed by a learned potential and then loosely by DFT, which in a few left the potential's cell as it was.", "The formation energy leaves out zero-point energy, which matters with so much hydrogen, and in our tests those of compounds rich in N–H bonds lay 0.06 to 0.19 eV per atom below their measured enthalpies.", "An organic compound can lie far above the hull and still keep, since its bonds change only over high barriers.", "The groups are judged by their atoms' distances, and leave out bonds to metals.", "A label such as C1 counts that element's sites, in the structure's order.", "Our list of phases has no other structure of this formula, so none was compared.", "The gap in r²SCAN+rVV10 is typically 20 to 30% too narrow, by our tests."], "values": {"formation_energy_eV_per_atom": -0.172, "energy_above_hull_meV_per_atom": 275, "cohesive_energy_eV_per_atom": 4.82, "band_gap_eV": 1.91, "gap_is_direct": false, "least_direct_gap_eV": 1.92, "density_g_per_cm3": 2.62, "volume_Å3_per_atom": 11.84, "magnetic_order": "none", "formation_energy_with_spin_orbit_eV_per_atom": -0.171, "band_gap_with_spin_orbit_eV": 1.91, "least_direct_gap_with_spin_orbit_eV": 1.92, "covalent_groups_of_non_metals_per_formula_unit": {"C11H8ClN3O": 1}, "dimensions_of_bonding": 1, "is_polar": false, "nearest_neighbours_Å": {"N–H": 1.02, "C–H": 1.08, "C–O": 1.23, "C–N": 1.33, "C–C": 1.38, "C–Cl": 1.74, "Hg–Cl": 2.42}, "neighbours": {"Hg": "5 Cl (2 at 2.42 to 2.43 and 3 at 2.87 to 3.01 Å) and 1 N at 2.52 Å", "C1, C4 and C9": "1 H at 1.08 to 1.09 Å, 1 N at 1.33 to 1.34 Å and 1 C at 1.39 to 1.40 Å (N–C–C 120 to 121°)", "C2, C5, C6 and C7": "1 H at 1.08 Å and 2 C at 1.38 to 1.40 Å (C–C–C 118 to 122°)", "C3": "2 C at 1.38 and 1.39 Å (122° apart) and 1 Cl at 1.74 Å", "C8 and C10": "2 C at 1.40 to 1.50 Å and 1 N at 1.33 to 1.40 Å", "C11": "1 O at 1.23 Å, 1 N at 1.35 Å and 1 C at 1.50 Å", "O": "1 C at 1.23 Å", "N1": "2 C at 1.33 and 1.34 Å (118° apart) and 1 Hg at 2.52 Å", "N2": "2 C at 1.33 Å (118° apart)", "N3": "1 H at 1.02 Å and 2 C at 1.35 and 1.40 Å (C–N–C 130°)", "H1, H2, H3, H4, H5, H6 and H7": "1 C at 1.08 to 1.09 Å", "H8": "1 N at 1.02 Å, facing 1 N at 2.12 Å (N–H···N 111°)", "Cl1": "1 C at 1.74 Å", "Cl2": "3 Hg (1 at 2.43, 1 at 2.93 and 1 at 3.01 Å)", "Cl3": "2 Hg at 2.42 and 2.87 Å (92° apart)"}, "shortest_distances_of_other_pairs_Å": {"Hg–Hg": 3.82}, "lowest_mixture_of_other_formulas": [{"formula": "NH4Cl", "space_group": "P-43m", "share_of_atoms": 0.444, "formation_energy_eV_per_atom": -0.706, "structure_is_from": "the Materials Project"}, {"formula": "C", "share_of_atoms": 0.389}, {"formula": "HgCl", "space_group": "I4/mmm", "share_of_atoms": 0.074, "formation_energy_eV_per_atom": -0.738, "structure_is_from": "the Materials Project"}, {"formula": "CO2", "space_group": "Pa-3", "share_of_atoms": 0.056, "formation_energy_eV_per_atom": -1.384, "structure_is_from": "the Materials Project"}, {"formula": "N2", "space_group": "P4_2/mnm", "share_of_atoms": 0.037, "formation_energy_eV_per_atom": -0.047, "structure_is_from": "the Materials Project"}], "energy_above_that_mixture_meV_per_atom": 275}, "structure": {"cell": {"a": 3.817, "b": 11.819, "c": 15.455, "alpha": 109.32, "beta": 94.82, "gamma": 100.47}, "sites": [["Hg", "2i", 0.105, 0.336, 0.4835], ["C", "2i", 0.0063, 0.0894, 0.6678], ["C", "2i", 0.0581, 0.7933, 0.9355], ["C", "2i", 0.0623, 0.5446, 0.8692], ["C", "2i", 0.073, 0.0319, 0.3928], ["C", "2i", 0.1104, 0.2822, 0.1534], ["C", "2i", 0.1098, 0.4067, 0.1882], ["C", "2i", 0.2276, 0.6162, 0.9586], ["C", "2i", 0.2289, 0.7416, 0.9916], ["C", "2i", 0.2294, 0.9126, 0.7155], ["C", "2i", 0.3136, 0.0351, 0.7752], ["C", "2i", 0.4522, 0.9289, 0.1326], ["O", "2i", 0.3107, 1.0038, 0.1124], ["N", "2i", 0.0368, 0.8805, 0.6318], ["N", "2i", 0.1984, 0.1222, 0.7516], ["N", "2i", 0.4158, 0.8089, 0.0809], ["H", "2i", 0.0562, 0.8899, 0.9605], ["H", "2i", 0.0864, 0.8391, 0.351], ["H", "2i", 0.2302, 0.0609, 0.4614], ["H", "2i", 0.2497, 0.2425, 0.1961], ["H", "2i", 0.2405, 0.465, 0.2577], ["H", "2i", 0.3175, 0.8414, 0.7356], ["H", "2i", 0.3623, 0.5768, 1.0024], ["H", "2i", 0.4578, 0.2382, 0.8868], ["Cl", "2i", 0.0827, 0.3903, 0.8275], ["Cl", "2i", 0.3002, 0.6002, 0.6118], ["Cl", "2i", 0.4661, 0.707, 0.4142]], "relaxed_in": "r²SCAN+rVV10", "before_relaxation": {"source": "a measured one from the Crystallography Open Database", "space_group": "P-1", "cell": {"a": 3.933, "b": 12.012, "c": 15.803, "alpha": 109.56, "beta": 96.68, "gamma": 98.47}, "sites": [["Hg", "2i", 0.1057, 0.3303, 0.478], ["C", "2i", 0.003, 0.0949, 0.6708], ["C", "2i", 0.0545, 0.7947, 0.9372], ["C", "2i", 0.0574, 0.5495, 0.8698], ["C", "2i", 0.0738, 0.0244, 0.3882], ["C", "2i", 0.112, 0.2782, 0.1496], ["C", "2i", 0.1158, 0.4016, 0.1858], ["C", "2i", 0.2264, 0.6168, 0.9572], ["C", "2i", 0.227, 0.7415, 0.9915], ["C", "2i", 0.2304, 0.9206, 0.7179], ["C", "2i", 0.319, 0.0404, 0.777], ["C", "2i", 0.4499, 0.9249, 0.132], ["O", "2i", 0.3131, 0.9976, 0.1122], ["N", "2i", 0.0387, 0.8886, 0.6358], ["N", "2i", 0.2009, 0.1274, 0.7536], ["N", "2i", 0.4141, 0.8063, 0.08], ["H", "2i", 0.0522, 0.8766, 0.9592], ["H", "2i", 0.0841, 0.847, 0.3472], ["H", "2i", 0.2066, 0.0445, 0.4458], ["H", "2i", 0.2265, 0.2435, 0.186], ["H", "2i", 0.2304, 0.4488, 0.2447], ["H", "2i", 0.3078, 0.8616, 0.7366], ["H", "2i", 0.3384, 0.5809, 0.9932], ["H", "2i", 0.4777, 0.235, 0.8949], ["Cl", "2i", 0.0711, 0.3965, 0.8281], ["Cl", "2i", 0.2855, 0.6064, 0.6115], ["Cl", "2i", 0.4877, 0.7092, 0.421]]}}, "measured": ["Measured at 298 K: a = 3.933 Å, b = 12.012 Å, c = 15.803 Å, α = 109.56°, β = 96.68° and γ = 98.47° (Inorganic Chemistry, 2013; COD 4334100). The relaxed volume is 6.7% smaller. In the measured cell, the relaxed fractional coordinates put every atom but H within 0.13 Å of its measured place, and every H within 0.26 Å. A measured place of H is often rough, above all where it was found with X-rays, which hardly see H and put it too near the atom that it is bonded to. One Hg atom's 2 nearest Cl in the measured crystal lie at a mean of 2.34 Å, and in the relaxed one the same atoms lie at a mean of 2.42 Å. One C atom's nearest O in the measured crystal lies at 1.20 Å, and in the relaxed one those two lie 1.23 Å apart. Either the calculation or the measurement may be at fault, since published coordinates are often much less sure than the cell."], "notes_on_the_results": {"notes": ["DFT reaches this structure both by itself and after a learned potential has taken the relaxation's first steps. No distortion of lower symmetry was looked for, except any that an order of spins or orbitals brings, so the crystal may be unstable against one.", "Its volume ends 7% smaller than in the measured structure from which it began. The calculation leaves out thermal and zero-point expansion.", "Through its 1 N and 5 Cl, Hg shares edges with 4 Hg. That count leaves out C and O.", "The strongest bonds, judged by their lengths, form chains, and the shortest contact between those is H–H at 2.24 Å. Between atoms other than H it is Hg–Cl at 3.01 Å.", "The formation energy is relative to solid Hg, graphite, O₂ molecules, N₂ molecules, H₂ molecules and Cl₂ molecules.", "No moments survive from a start with parallel spins.", "The band gap is indirect, from the zone-boundary point k = (0, 0.5, 0) to Γ. At their nearest, the two edges' k-points lie 0.29 Å⁻¹ apart. The least direct gap lies at the zone-boundary point k = (0, 0.5, −0.5). Here k is in the reciprocal axes of the conventional cell."]}, "run_times": {"relaxation_and_ground_state": ["The learned potential PET-MAD, first guess at the structure, which DFT may not use (54 atoms): 28 s on 4 vCPUs (AMD EPYC).", "r²SCAN+rVV10 single point, 3 runs (54 atoms): from 8 s (12 k-points) to 27 s (16 k-points, spin-polarised) on 16 vCPUs (Intel Xeon), summing to 57 s.", "r²SCAN+rVV10 relaxation, 4 runs (54 atoms): from 13 s (20 k-points, 2 steps) to 41 s (16 k-points, 13 steps) on 16 vCPUs (Intel Xeon), summing to 1.7 min.", "r²SCAN+rVV10 single point with band energies, 2 runs (54 atoms, 20 k-points): 15 s (bands at 22 k-points) and 35 s (bands at 73 k-points) on 16 vCPUs (Intel Xeon).", "r²SCAN+rVV10+SOC single point with band energies (54 atoms, 12 k-points, bands at 11 k-points): 25 s on 16 vCPUs (Intel Xeon).", "Together these used 65 vCPU-minutes."]}}